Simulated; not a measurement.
{"formula": "ReB2", "space_group": "P6_3/mmc", "property": "surface energy and work function", "of": {"face": "(0 0 0 1)", "terminations": ["B, with B at 0.72 Å beneath it as cut", "Re, with B at 1.51 Å beneath it as cut"]}, "method": {"name": "r²SCAN on a slab", "program": "dft", "known_error": "In our r²SCAN tests, work functions were 0.2 eV too low on average and up to 0.7 (37 faces of 16 crystals), and five elements' mean surface energies within 21% of measurement; compounds' are untested."}, "notes": ["The surface stress is rough: in our test on one face of a metal, it went from 0.8 to 1.9 N/m with the mesh and the thickness.", "The cut breaks 54.8 Re–B (2.22 to 2.25 Å) bonds per nm², for the two new faces together.", "The slab's two sides differ, so its energy and stress are their means, and any pair of numbers is in the order of the terminations.", "The slab is bare and stoichiometric. A learned potential (PET-OMat) chose its cut and starting positions, from which r²SCAN relaxed it, with its middle held. A reconstruction may have been missed, and no other thickness was tried.", "The values leave out spin–orbit coupling."], "structure": {"cell": {"a": 2.903, "c": 7.461}, "sites": [["Re", "2c", "1/3", "2/3", 0.25], ["B", "4f", "1/3", "2/3", 0.5481]], "relaxed_in": "r²SCAN", "starting_structure": "a measured one from the Crystallography Open Database", "slab": {"atoms": 12, "thickness_A": 14.9, "surface_cell": {"a": 2.9, "b": 2.9, "gamma": 120.0}}}, "values": {"mean_surface_energy_J_per_m2": 4.71, "work_function_eV": [4.89, 4.42], "mean_tensile_surface_stress_averaged_over_directions_N_per_m": 4.1, "outer_atoms_move_out_from_slab_middle_A": [{"B": -0.14}, {"Re": -0.08}]}, "ground_state": {"method": "r²SCAN", "program": "dft", "energy_above_hull_meV_per_atom": 0, "magnetic_order": "none"}, "run_times": {"this_property": ["The learned potential PET-OMat, first guess at the structure, which DFT may not use (6 atoms): 7 s on 4 vCPUs (AMD EPYC).", "The learned potential PET-OMat, screening and relaxations of candidate slabs, 3 runs (at most 112 atoms): from 32 s (1 face) to 4.3 min (13 faces) on 16 vCPUs (AMD EPYC), summing to 6.2 min.", "r²SCAN relaxation in a fixed cell, 3 runs (cell with vacuum): from 9 s (12 atoms, 169 k-points, 5 steps) to 38 s (30 atoms, 65 k-points, 6 steps) on 16 vCPUs (AMD EPYC), summing to 63 s.", "r²SCAN single point, 2 runs (30 atoms, cell with vacuum): 27 s (152 k-points) and 48 s (133 k-points) on 16 vCPUs (AMD EPYC).", "r²SCAN single point, 4 runs: from 12 s (6 atoms, 3,249 k-points) to 71 s (6 atoms, 3,724 k-points) on 4 vCPUs, summing to 2.3 min.", "Together these used 2.4 vCPU-hours.", "These runs were for 3 cuts of its faces together."]}}